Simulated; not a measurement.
{"formula": "KH2PO3S", "space_group": "Cm", "property": "second-order optical susceptibility", "method": {"name": "r²SCAN perturbation theory to third order, for the electrons at low frequency with the ions held", "program": "The DFT code, with our own scripts for the figures over directions", "known_error": "In our tests on 17 crystals with gaps over 1.5 eV in r²SCAN, a main entry was typically 15% from the one measured with infrared light and at worst 3 times it, in NaNO₂, and small entries were far rougher."}, "notes": ["The response has local fields but no excitons, and keeps r²SCAN's own gap, which is about 5.3 eV on its k-mesh, though a mesh can miss the band edges.", "d is half of χ⁽²⁾, in Voigt's notation with x along a, y along b and z normal to both. Symmetry, and Kleinman's at low frequency, gives the entries that aren't listed, and all change sign in the inverted crystal.", "A powder's d is Kurtz and Perry's root mean square over orientations, which ignores phase matching. The largest d is a size, without its sign.", "Miller's ratio is the powder's d over the cube of the mean linear susceptibility.", "The groups that contain hydrogen are held in one orientation here. In a real crystal such groups often turn or are disordered, which can average their share of the effect away.", "The remaining notes are on the crystal's structure and ground state.", "The gap in r²SCAN is typically 20 to 30% too narrow, by our tests."], "values": {"powder_d_pm_per_V": 1.48, "largest_d_with_pump_and_harmonic_polarised_alike_pm_per_V": 2.74, "light_polarised_for_that_d": "at θ = 81° from z and φ = 180° from x", "d_pm_per_V": {"d11": -2.6, "d32": 1.2, "d13": 0.61, "d31": 0.61, "d33": 0.6, "d12": 0.31}, "refractive_indices_for_light_polarised": {"at θ = 48° from z and φ = 0° from x": 1.581, "along b": 1.608, "at θ = 42° from z and φ = 180° from x": 1.67}, "miller_ratio_pm_per_V": 0.346}, "structure": {"cell": {"a": 6.51, "b": 6.311, "c": 5.925, "beta": 109.51}, "sites": [["K", "2a", 0, 0, 0], ["H", "4b", 0.1734, 0.1906, 0.5808], ["P", "2a", 0.5003, 0, 0.5001], ["O", "2a", 0.2612, 0, 0.4854], ["O", "4b", 0.1133, 0.305, 0.6627], ["S", "2a", 0.5461, 0, 0.1871]], "relaxed_in": "r²SCAN", "starting_structure": "a measured one from the Crystallography Open Database"}, "ground_state": {"method": "r²SCAN", "program": "dft", "energy_above_hull_meV_per_atom": 0, "magnetic_order": "none"}, "run_times": {"this_property": ["r²SCAN DFPT Raman tensors and χ⁽²⁾ with their ground state (8 atoms, 48 k-points, 100-point k-mesh for the density and further k-points of its own for the field's response): 25 s on 16 vCPUs (Intel Xeon)."]}}